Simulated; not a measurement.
{"formula": "Cu3In2(PO4)4", "space_group": "P2_1/c", "property": "refractive index and optical absorption", "method": {"name": "r²SCAN by independent particles, moved to HSE06's gap, without excitons, local fields, phonons or spin–orbit coupling", "program": "dft", "known_error": "We have no test on magnets, and in our tests on 54 other crystals with direct gaps over 1.2 eV, it missed the refractive index measured below the gap by 3% on average."}, "notes": ["Spin–orbit coupling, which is left out, may change the gap and this spectrum.", "The onsets share the error of HSE06's gap. In our tests on nine magnetic oxides of copper, HSE06's gap was always wider than the measured one, by 1.4 eV on average.", "The remaining notes are on the crystal's structure and ground state.", "r²SCAN can choose the wrong magnetic order, or give one to a crystal that really has none."], "caution": "Some of these results are doubtful; see the notes after them.", "structure": {"cell": {"a": 8.94, "b": 8.829, "c": 7.882, "beta": 107.78}, "sites": [["Cu", "2a", 0, 0, 0], ["Cu", "4e", 0.4053, 0.1277, 0.388], ["In", "4e", 0.2444, 0.5005, 0.2464], ["P", "4e", 0.0866, 0.1883, 0.356], ["P", "4e", 0.4011, 0.6623, 0.6589], ["O", "4e", 0.061, 0.6396, 0.1035], ["O", "4e", 0.0872, 0.1354, 0.8428], ["O", "4e", 0.1109, 0.1262, 0.1867], ["O", "4e", 0.2375, 0.1335, 0.5071], ["O", "4e", 0.268, 0.6105, 0.5003], ["O", "4e", 0.4045, 0.6622, 0.19], ["O", "4e", 0.4053, 0.5843, 0.833], ["O", "4e", 0.4366, 0.1474, 0.8805]], "relaxed_in": "r²SCAN", "starting_structure": "a measured one from the Crystallography Open Database"}, "values": {"refractive_index_at_long_wavelengths": 1.72, "electronic_permittivity": 2.96, "refractive_index_at_589_nm": 1.75, "refractive_index_at_589_nm_by_polarisation": {"at 47° from c": 1.7, "along b": 1.77, "at 30° from a": 1.77}, "birefringence_at_long_wavelengths": 0.068, "birefringence_at_589_nm": 0.077, "abbe_number": 37, "onset_of_direct_absorption_at_1_per_μm_eV": 3.84, "onset_above_band_gap_eV": 0.1, "onset_of_direct_absorption_at_10_per_μm_eV": 4.43, "direct_absorption_at_589_nm_per_μm": 0, "efficiency_of_an_ideal_solar_cell_0.5_μm_thick_by_direct_absorption_percent": 0.2}, "ground_state": {"method": "r²SCAN", "program": "dft", "energy_above_hull_meV_per_atom": 2, "magnetic_order": "antiferromagnetic"}, "notes_on_the_results": {"notes": ["Every transition is moved up by 2.45 eV, which makes the least direct gap 3.76 eV, as in HSE06. The band gap in HSE06 is 3.74 eV, and without phonons nothing is absorbed between the two.", "The transition across r²SCAN's least direct gap, at Γ, is forbidden or nearly so: its Kane energy 2|p|²/m is under 0.01 eV. No transition at that point up to 3.0 eV higher has a mean Kane energy of 1 eV.", "Some polarisation reaches 1 per μm at 3.82 eV, and at 4.10 eV all of them do, a spread of 0.28 eV. The first polarisation lies at 20° from a and the last at 43° from a, 63° apart.", "Up to 11 eV, the mean ε₂, smoothed, has peaks of 0.88 at 4.6 eV and 0.69 at 6.6 eV.", "The shift exceeds the gap that it corrects, so the strength of the absorption near the edge is uncertain. Where that absorption is strong, the index is uncertain too, even at long wavelengths. In a magnet one shift for all transitions is crude, and those within an ion's own shell, which colour many such crystals, are missing.", "The remaining notes are on the crystal's structure and ground state.", "Without a U, the gap in r²SCAN of a compound with moments on an open d shell can be several times too narrow."]}, "run_times": {"this_property": ["HSE06 single point with band energies (50 atoms, 20 k-points, bands at 6 k-points, spin-polarised): 2.5 min on 32 vCPUs (AMD EPYC).", "r²SCAN single point with independent-particle optics, 2 runs (50 atoms, 72 k-points, spin-polarised): 2.9 min (1 k-point for the optics, 62 empty bands) and 91 min (134 empty bands) on 16 vCPUs (AMD EPYC).", "Together these used 26 vCPU-hours."]}}